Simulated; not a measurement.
{"formula": "Ba2CuTeO6", "space_group": "C2/m", "property": "the optical frequencies, with the atoms that move in each", "method": {"name": "lattice dynamics at Γ, starting from the crystal as relaxed in r²SCAN+U (U = 3 eV on Cu)", "program": "our DFT code", "run_in": "r²SCAN+U", "as_run": ["Our DFT code calculated the vibrations at Γ from displacements in r²SCAN+U, for the relaxed crystal, in its magnetic order and averaged over that order's domains."], "in_general": "The harmonic frequencies at the zone centre of the primitive cell are calculated in the ground state's own method and magnetic order, for a metal or an insulator. They leave out the longitudinal shift, anharmonicity and the rest of the zone, so they can't show that a crystal is stable. Against 15 or more crystals' measurements, r²SCAN's and HSE06's highest frequency was typically 2 or 3% off, more if soft. Our DFT code gives the force constants, or VASP the forces on displaced atoms, from which our own scripts take them. The scripts impose the crystal's symmetry and the acoustic sum rule, and find the modes."}, "values": {"lowest_optical_vibration_at_Γ_in_cm⁻¹": 39, "highest_vibration_at_Γ_without_the_longitudinal_shift_in_cm⁻¹": 725}, "structure": {"cell": {"a": 10.282, "b": 5.731, "c": 10.147, "beta": 107.89}, "sites": [["Ba", "4i", 0.1289, 0, 0.3802], ["Ba", "4i", 0.2851, 0, 0.8524], ["Cu", "4i", 0.4051, 0, 0.215], ["Te", "2a", 0, 0, 0], ["Te", "2d", 0, 0.5, 0.5], ["O", "4i", 0.1763, 0, 0.1349], ["O", "4i", 0.3643, 0, 0.5953], ["O", "8j", 0.0625, 0.2409, 0.8983], ["O", "8j", 0.1025, 0.2717, 0.6324]], "relaxed_in": "r²SCAN+U (U = 3 eV on Cu)", "starting_structure": "a calculated one from the Open Quantum Materials Database"}, "notes_on_the_results": {"notes": ["Our DFT code calculated the vibrations at Γ from displacements in r²SCAN+U, for the relaxed crystal, in its magnetic order and averaged over that order's domains.", "Optical vibrations at Γ in cm⁻¹, each with the element that has the largest share of its kinetic energy: 39 (84% O), 59 (55% Ba), 64 (47% Ba), 65 (57% Ba), 78 (92% O), 88 (96% Ba), 89 (81% Ba), 89 (82% Ba), 96 (79% Ba), 102 (71% Ba), 115 (98% Ba), 119 (44% Ba), 120 (90% Ba), 126 (59% Ba), 136 (54% O), 139 (43% Cu), 140 (45% Ba), 144 (34% Cu), 149 (65% O), 151 (79% Cu), 165 (98% O), 195 (65% Te), 196 (76% O), 196 (60% O), 229 (79% O), 243 (90% O), 246 (63% Cu), 252 (63% O), 256 (74% Cu), 260 (84% O), 282 (64% O), 313 (95% O), 334 (62% O), 346 (58% O), 349 (88% O), 353 (100% O), 360 (56% O), 367 (100% O), 387 (70% O), 390 (75% O), 393 (100% O), 395 (99% O), 403 (99% O), 451 (85% O), 482 (95% O), 557 (98% O), 568 (100% O), 583 (100% O), 589 (100% O), 590 (86% O), 608 (87% O), 614 (93% O), 642 (89% O), 648 (92% O), 674 (100% O), 711 (87% O), 725 (99% O). In a polar crystal these are the transverse frequencies.", "Each element's frequency in cm⁻¹, if one of its atoms moved in every primitive cell, all in step, with the other atoms held, as a root mean square over sites and directions: Ba 104, Cu 219, Te 308 and O 429. The root mean square of all the frequencies at Γ, with the three acoustic ones as zero, is 356 cm⁻¹."]}, "run_times": {"this_calculation": ["Our DFT code, r²SCAN+U finite-difference Γ-point phonons with their ground state (40 atoms, 32 k-points, spin-polarised): 2.5 h on 16 vCPUs (AMD EPYC)."]}}